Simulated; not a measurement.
{"formula": "Rb2NaHoF6", "space_group": "I4/m", "property": "point defect", "of": {"defect": "O on F's site", "site": ["F", "4e", 0, 0, 0.2569]}, "method": {"name": "r²SCAN supercell at one k-point, searched from several starting structures in PBEsol, corrected for its size, and set against HSE06's band edges", "program": "VASP 6.6.1, with our DFT code for the band edges and the permittivity, and pydefect 0.10.1 for the correction", "known_error": "Twenty-four acceptors' levels were 0.26 eV from measured ones on average, and mostly too deep; formation energies were 0.5 eV off for Schottky and Frenkel pairs, nearly all in halides, and a like calculation of neutral oxygen vacancies was 0.8 eV off."}, "notes": ["Aligned by the mean electrostatic potential, HSE06's valence-band top lies 1.04 eV below r²SCAN's, and its conduction-band bottom 0.18 eV above r²SCAN's, whose gap is 7.67 eV with the supercell's settings. The 4f electrons of Ho are held in the core, so any band edge, level or trapping that they would bring is left out. Unless it is said below, a deep level stays put while those edges move, so its depth changes by that edge's shift.", "The remaining notes are on the crystal's structure and ground state.", "Ho is calculated as trivalent, with its 4f electrons held in the core, so their moment and levels are left out. Its PAW file is pslibrary's, regenerated with an added f projector that was set by agreement with VASP.", "The gap in r²SCAN is usually too narrow, but the 4f levels that are left out, above all Pr's and Tb's, can really lie inside a wide gap, and make the real one narrower still."], "caution": "Some of these results are doubtful; see the notes after them.", "values": {"host_band_gap_eV": 8.89, "stable_charges": [2, 1, 0, -1], "transition_levels": [{"charges": "+2/+1", "above_valence_band_eV": 0.74, "below_conduction_band_eV": 8.15}, {"charges": "+1/0", "above_valence_band_eV": 2.04, "below_conduction_band_eV": 6.85}, {"charges": "0/-1", "above_valence_band_eV": 4.71, "below_conduction_band_eV": 4.18}], "formation_energy_with_fermi_level_at_valence_band_top_eV": {"+2": -1.07, "+1": -0.33, "0": 1.71, "-1": 6.42}, "formation_energy_with_fermi_level_in_mid_gap_eV": 1.71, "growth_for_these_energies": {"favours_the_defect": "most", "chemical_potentials_from_elements_at_0_K_eV": {"O": -1.1, "F": -3.49}, "in_equilibrium_with": ["O₂ gas at 1000 K and 1 bar", "solid NaF from the Materials Project", "solid RbF from the Materials Project", "solid HoOF from the Materials Project"]}, "unpaired_electrons": {"+2": 1, "+1": null, "0": 1, "-1": 0}, "capture_of_a_carrier": {"charge_before": -1, "captures": "hole", "zero_phonon_line_eV": 4.71, "relaxation_energy_eV": 1.74, "mean_phonon_energy_meV": 49, "huang_rhys_factor": 35.5, "classical_barrier_to_nonradiative_capture_eV": 1.27, "emission_peak_if_radiative_eV": 2.97, "emission_width_at_300_K_eV": 0.8}}, "structure": {"cell": {"a": 6.21, "c": 8.842}, "sites": [["Rb", "4d", 0, 0.5, 0.25], ["Na", "2a", 0, 0, 0], ["Ho", "2b", 0, 0, 0.5], ["F", "4e", 0, 0, 0.2569], ["F", "8h", 0.2311, 0.2824, 0]], "relaxed_in": "r²SCAN", "starting_structure": "a calculated one from the Materials Project"}, "ground_state": {"method": "r²SCAN", "program": "our DFT code", "energy_above_hull_meV_per_atom": 0, "magnetic_order_without_4f_moments": "none"}, "notes_on_the_results": {"notes": ["Charges from +3 to −1 were calculated, in a supercell of 60 atoms whose images lie 10.8 Å apart. There, at one mean-value k-point, away from Γ, VASP relaxed 22 defect structures with PBEsol, and then, with r²SCAN, the best at each charge that the defect held. A relaxation stops, often at its first step in the second functional, once it is predicted to gain under 4 meV more in the first or 8 meV in the second, and that gain is counted. One that runs out of steps may have up to 50 meV left. The size correction (after Kumagai and Oba) uses a static permittivity of 8.1 to 9.1 by axis. Of two sites it is on the one that is lowest at a charge of −1, by 0.03 eV in PBEsol. Its other charges were started only there, and on another site its levels may differ.", "At a charge of −1, it has 1 Ho at 2.01 Å and 1 Na at 2.25 Å, where F had 1 Ho at 2.15 Å and 1 Na at 2.27 Å. At a charge of 0, with one unpaired electron and 92% of the atoms' spin on one O, it has 1 Ho at 2.24 Å and 1 Na at 2.31 Å, where F had 1 Ho at 2.15 Å and 1 Na at 2.27 Å. At a charge of +1, with two unpaired electrons and 86% of the atoms' spin on one O, it has 1 Na at 2.32 Å, 1 Ho at 2.50 Å and 4 Rb at 3.28 Å, where F had 1 Ho at 2.15 Å, 1 Na at 2.27 Å and 4 Rb at 3.11 Å. At a charge of +2, with one unpaired electron and 69% of the atoms' spin on one O, it has 1 F at 1.41 Å and 1 Na at 2.31 Å, where F had 1 Ho at 2.15 Å and 1 Na at 2.27 Å (of which 1 Ho is now 2.56 Å away), and one F atom has moved 2.2 Å towards the defect's site.", "At a charge of −1 the defect can capture a hole from the valence-band top, which frees 4.71 eV. The atoms then move, by 4.5 amu^½ Å in mass-weighted distance, and give 1.74 eV to phonons, so the emission peaks at 2.97 eV. Of that relaxation, 0.74 eV is the correction for the cell's size, mostly for the ions' polarisation beyond it. The motion and its forces are only those within the cell. By the forces that set off that motion, the phonons' mean energy is 49 meV, and so the Huang–Rhys factor is 35. That makes the band 0.69 eV wide at half its height in the cold, and 0.80 eV at 300 K. The two states' parabolas cross 1.3 eV up, which is the classical barrier to capture without light. Any error in HSE06's gap passes into these energies. Stiff modes rule the phonons' mean energy, so the Huang–Rhys factor is a lower bound. The hole is taken from its band's edge, though by this method it first traps itself in this crystal, by 1.89 eV, which would lower the zero-phonon line by as much. In our tests in GaN, this method's emission peaks were 0.15 to 0.9 eV too low.", "The spin isn't settled, since with no unpaired electrons the charge of +1 lies only about 0.10 eV higher than with two.", "With the Fermi level at the valence-band top, the formation energy is 0.75 eV at a charge of +3. By these runs that charge is never stable, and in a larger cell the defect may not keep it.", "F₂ and O₂ are taken as no richer than at 1000 K and 1 bar, and all else is at 0 K. With the Fermi level less than 0.53 eV above the valence-band top, or less than 2.48 eV below the conduction-band bottom, its energy is below zero, so it would form until it had pushed the Fermi level back.", "The level (+2/+1) lies inside r²SCAN's own valence band, and would leave the gap if it moved with that edge to HSE06's. By this method, the last hole at a charge of +2 and +1 is bound hardly more deeply, if at all, than one that traps itself in the perfect crystal, which gains 1.89 eV with its self-interaction avoided. So it may belong or pass to the host, and those charges may not be stable. Each charge's spin was chosen at a k-point that splits degenerate levels, and in PBEsol unless another came close there, so a higher one may be the true one. Only the nearest neighbours are listed, so longer bonds may be left out. HSE06 often makes so wide a gap too narrow, by a few tenths of an eV or, in the widest, by over 2 eV, so levels may lie further from one edge or both than is given, and one just inside the true gap may be missed. The edges' error also passes into the formation energies of charged states, and of those with a shallow or localised carrier."]}, "run_times": {"this_property": ["Our DFT code, r²SCAN single point (10 atoms, 4×4×4 k-mesh): 11 s on 4 vCPUs (Intel Xeon).", "Our DFT code, HSE06 single point with band energies (10 atoms, 3×3×3 k-mesh, bands at 3 k-points): 26 s on 16 vCPUs (Intel Xeon).", "Our DFT code, r²SCAN single point with band energies (10 atoms, 5×5×5 k-mesh, bands at 4 k-points): 11 s on 4 vCPUs (Intel Xeon).", "Our DFT code, r²SCAN DFPT Γ-point phonons, permittivity and Born charges with their ground state (10 atoms, 4×4×4 k-mesh): 1.8 min on 16 vCPUs (AMD EPYC).", "pydefect, finite-size charge corrections, 25 runs: 2 to 4 s each on 4 vCPUs, summing to 63 s.", "Its runs, timed or not, include those on the perfect crystal, and any on an element, but not those behind its hull of competing phases."]}}